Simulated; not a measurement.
{"formula": "CrRhZnGa", "space_group": "F-43m", "property": "magnetic moments under pressure", "method": {"name": "r²SCAN, from cells of slightly less and more volume with the shape and atoms relaxed, at 0 K", "program": "dft", "known_error": "In our tests of r²SCAN on three strongly magnetic metals, the net moment's fall with pressure was within 12% of the measured one in two of them, but three times too small in YFe₂, and in 29 crystals whose d ln m/d ln V was 1 or more, another meta-GGA found no magnetic order in half, and typically differed by a factor of two in the rest."}, "notes": ["The remaining notes are on the crystal's structure and ground state.", "r²SCAN puts the magnetic metals Cr, Fe and Co too low in energy beside many of their compounds, so one that has been made can seem unstable, most of all where that element is among its competing phases.", "r²SCAN can give a metal moments that are too large, or that the real one lacks, and can choose the wrong order."], "values": {"log_moment_slope_with_log_volume": 0.68, "hydrostatic_bulk_modulus_GPa": 154}, "structure": {"cell": {"a": 6.03}, "sites": [["Cr", "4a", 0, 0, 0], ["Rh", "4b", 0.5, 0.5, 0.5], ["Zn", "4c", 0.25, 0.25, 0.25], ["Ga", "4d", 0.75, 0.75, 0.75]], "relaxed_in": "r²SCAN", "starting_structure": "a calculated one from the Open Quantum Materials Database"}, "ground_state": {"method": "r²SCAN", "program": "dft", "energy_above_hull_meV_per_atom": 35, "magnetic_order": "ferromagnetic"}, "notes_on_the_results": {"notes": ["With 2% less and more volume (steps of 0.02 in ln V), and the shape and atoms relaxed, in the same magnetic order, the pressure changes by +3.24 and −2.94 GPa, which is a bulk modulus of 154 GPa.", "The integral of the spin density's size, which is 1.01 μB per atom, changes by −1.38% when squeezed and by +1.36% when stretched, so d ln m/d ln V is 0.68. The net moment changes by −0.035 and +0.033 μB per formula unit."]}, "run_times": {"this_property": ["r²SCAN relaxation in a fixed cell, 3 runs (4 atoms, 16×16×16 k-mesh, spin-polarised, 1 step): 4 to 13 s each on 16 vCPUs, summing to 23 s."]}}